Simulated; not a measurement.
{"formula": "CuRhF5", "space_group": "C2/c", "property": "electric field gradients and quadrupole couplings", "method": {"name": "r²SCAN+U+rVV10 (U = 3 eV on Cu)", "program": "dft", "known_error": "In our tests on 74 crystals, none a known magnet or with a U, 83 quadrupole couplings lay typically 10% from the measured ones, but small ones can be far off, and in four salts with nearly degenerate d orbitals Fe's Mössbauer splittings were mostly 1.6 to 3 times too large."}, "notes": ["The gradients are for atoms at rest. Vzz is the tensor's principal value of largest size. A coupling is the size of eQVzz/h, for the isotope's tabulated quadrupole moment Q (Stone, IAEA, INDC(NDS)-0833, 2021). A site's number counts its element's sites in the structure's order.", "The gradients are those of the magnetic state, whose order, uneven filling of the orbitals or slight distortion can give a site a gradient or an asymmetry that the structure's symmetry forbids. Where it makes a site's atoms differ, the largest is given. An NQR line leaves out the hyperfine field of that order, which would split it.", "The remaining notes are on the crystal's structure and ground state.", "In our tests on five chlorides and bromides, the gap in r²SCAN with a U was up to 1.5 eV too narrow. We have tested no fluoride, whose gap may be several eV too narrow.", "r²SCAN+U+rVV10 can choose the wrong magnetic order, or give one to a crystal that really has none.", "Where Cu is beyond divalent, the gap and the moments can be false: r²SCAN with a U gave both to LaCuO₃, whose films are paramagnetic metals (Wang et al., arXiv:2504.07369, 2025)."], "caution": "Some of these results are doubtful; see the notes after them.", "values": {"sites": {"Cu": {"Vzz_1e21_V_per_m2": -23.1, "asymmetry": 0.3, "Vzz_axis": "at 73° to its shortest bond (to F)", "isotope": "63Cu", "quadrupole_coupling_size_MHz": 123, "highest_NQR_line_MHz": 62.3}, "Rh": {"Vzz_1e21_V_per_m2": 3.79, "asymmetry": 0.25}, "F1": {"Vzz_1e21_V_per_m2": 16.5, "asymmetry": 0.73}, "F2": {"Vzz_1e21_V_per_m2": -11.4, "asymmetry": 0.95}, "F3": {"Vzz_1e21_V_per_m2": -12.8, "asymmetry": 0.96}}}, "structure": {"cell": {"a": 5.656, "b": 8.923, "c": 7.09, "beta": 105.01}, "sites": [["Cu", "4e", 0, 0.46, 0.25], ["Rh", "4a", 0, 0, 0], ["F", "4e", 0, 0.097, 0.25], ["F", "8f", 0.1712, 0.4051, 0.953], ["F", "8f", 0.2161, 0.1597, 0.6439]], "relaxed_in": "r²SCAN+U+rVV10 (U = 3 eV on Cu)", "starting_structure": "a calculated one from the Alexandria database"}, "ground_state": {"method": "r²SCAN+U+rVV10", "program": "dft", "energy_above_hull_meV_per_atom": 134, "magnetic_order": "ferromagnetic", "kind_of_order_is_decided_in_this_method": false}, "notes_on_the_results": {"notes": ["By Löwdin's projections, Cu's d orbitals hold 9.16 electrons, and dxy + dx²−y² − (dxz + dyz)/2 − dz² is −0.78, with z along the axis of Vzz. These counts move charge from anions to cations, so they compare only between sites with like neighbours, and to about 0.03 electron. A positive imbalance makes Vzz more positive, but uneven p orbitals, which aren't counted, often outweigh it.", "Where the asymmetry is near 1, Vzz's sign and axis say little.", "The remaining notes are on the crystal's structure and ground state.", "The magnetic order is undecided, since the lowest states are too close to rank with confidence.", "The electrons with a U may settle in several states, and this is the lowest that a search found in this cell."]}, "run_times": {"this_property": ["r²SCAN+U+rVV10 single point with electric field gradients (14 atoms, 240 k-points, spin-polarised): 37 s on 16 vCPUs (AMD EPYC).", "r²SCAN+U+rVV10 single point (14 atoms, 240 k-points, spin-polarised): 65 s on 16 vCPUs (AMD EPYC).", "Together these used 27 vCPU-minutes."]}}